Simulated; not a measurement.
{"formula": "Sc2S3", "space_group": "Fddd", "property": "point defect", "of": {"defect": "O on S's site", "site": ["S", "16e", 0.3654, 0.125, 0.125]}, "method": {"name": "DD-RSH-CAM supercell at one k-point, with the atoms held where r²SCAN left them after a search in PBEsol, and corrected for its size", "program": "VASP 6.6.1, with our DFT code for the band gap and the permittivities, and pydefect 0.10.1 for the correction", "known_error": "This sort of defect wasn't checked systematically, but donors' levels deeper than 0.1 eV were 0.4 eV from measured ones on average, and anion vacancies' 0.2 eV."}, "notes": ["An electron that might trap itself beside it wasn't sought. Only the nearest neighbours are listed, so longer bonds may be left out.", "The remaining notes are on the crystal's structure and ground state.", "The gap in r²SCAN is typically 20 to 30% too narrow, by our tests."], "caution": "Some of these results are doubtful; see the notes after them.", "values": {"host_band_gap_eV": 2.37, "stable_charges": [0], "transition_levels": []}, "structure": {"origin_choice": 2, "cell": {"a": 7.414, "b": 10.418, "c": 22.121}, "sites": [["Sc", "16g", 0.125, 0.125, 0.0414], ["Sc", "16g", 0.125, 0.125, 0.3775], ["S", "16e", 0.3654, 0.125, 0.125], ["S", "32h", 0.1166, 0.3702, 0.2056]], "relaxed_in": "r²SCAN", "starting_structure": "a calculated one from the Materials Project"}, "ground_state": {"method": "r²SCAN", "program": "our DFT code", "energy_above_hull_meV_per_atom": 0, "magnetic_order": "none"}, "notes_on_the_results": {"notes": ["Charges from +2 to −2 were calculated, in a supercell of 60 atoms whose images lie 10.4 Å apart. There, at one mean-value k-point, away from Γ, VASP relaxed 16 defect structures with PBEsol, and then, with r²SCAN, the best at each charge that the defect held. A relaxation stops, often at its first step in the second functional, once it is predicted to gain under 4 meV more in the first or 8 meV in the second, and that gain is counted. One that runs out of steps may have up to 50 meV left. The size correction (after Kumagai and Oba) uses a static permittivity of 19 to 20 by axis. Of two sites it is on the one that is lowest at a charge of 0, by 0.19 eV in PBEsol. Its other charges were started only there, and on another site its levels may differ.", "VASP then ran DD-RSH-CAM on two of the defect's structures and on the perfect cell, with the atoms held. Those are the states that were stable in r²SCAN or might become so, and the hybrid hasn't tested any other charge. The valence-band top is the perfect cell's highest level, moved by r²SCAN's step from its k-point to the true top, and the gap of 2.4 eV is DD-RSH-CAM's by our DFT code. DD-RSH-CAM's share of exact exchange falls from 100% at short range to 14% at long range, which is the inverse of the crystal's electronic permittivity, and is half way between at 0.4 Å.", "The defect is neutral at every Fermi level, with no level found in the gap. No positive state was found to be stable in the gap (though the crossing (+2/0) lies only 0.12 eV inside the valence band). No negative state was found to be stable in the gap.", "Counting from the valence-band top, the study from r²SCAN's energies, in HSE06's gap of 2.0 eV, has no level in the gap.", "At a charge of 0, it has 3 Sc at 2.05 Å, where S had 4 Sc at 2.57 to 2.61 Å (of which 1 Sc is now 3.39 Å away), and lies 0.7 Å off the site.", "At a charge of +2, DD-RSH-CAM leaves a force of 1.0 eV/Å, net of any in the perfect cell, on an atom of a localised state that misses being stable by 0.24 eV, so that state might gain up to some tenths of an eV by relaxing."]}, "run_times": {"this_property": ["Our DFT code, r²SCAN DFPT permittivity and Born charges with their ground state (20 atoms, 48 k-points, further k-points of its own for the field's response): 58 s on 16 vCPUs (AMD EPYC).", "Our DFT code, RPA@r²SCAN dielectric matrix at one q-point with its ground state (20 atoms, 3 k-points, 1,782 empty bands, 150 eV screening cutoff): 56 s on 16 vCPUs (AMD EPYC).", "Our DFT code, DD-RSH-CAM single point (20 atoms, 48 k-points): 2.7 min on 32 vCPUs (AMD EPYC).", "Our DFT code, r²SCAN single point (20 atoms, 24 k-points): 10 s on 4 vCPUs (AMD EPYC).", "Our DFT code, HSE06 single point (20 atoms, 48 k-points): 1.7 min on 32 vCPUs (AMD EPYC).", "Our DFT code, r²SCAN single point with band energies (20 atoms, 63 k-points, bands at 4 k-points): 13 s on 4 vCPUs (AMD EPYC).", "Our DFT code, r²SCAN DFPT Γ-point phonons, permittivity and Born charges with their ground state (20 atoms, 48 k-points, further k-points of its own for the field's response): 70 s on 16 vCPUs (AMD EPYC).", "pydefect, finite-size charge corrections, 18 runs: 2 to 4 s each on 4 vCPUs (AMD EPYC), summing to 44 s.", "Its runs, timed or not, include those on the perfect crystal, and the semilocal search for the defect's structures."]}}